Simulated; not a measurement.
{"formula": "MgPtO2", "space_group": "Cmmm", "property": "plasma frequency and Fermi velocity", "method": {"name": "r²SCAN", "program": "The DFT code and BoltzTraP2 26.3.1", "known_error": "In our tests on 28 metals, its plasma frequencies missed the measured ones by 13% in the median and were mostly too high, most of all in the magnets Fe and FeSn, at 1.7 and 2.6 times the measured."}, "notes": ["BoltzTraP2 interpolated the bands from 6917 irreducible k-points. The sums over the Fermi surface are at 300 K, without spin–orbit coupling. The plasma frequency is Drude's, unscreened. All electrons are taken to have one mean free path λ, which isn't calculated. Correlations that make electrons heavier are left out.", "These are the figures of the magnetic order that is given, and can change much with that order.", "The remaining notes are on the crystal's structure and ground state.", "Without a U, r²SCAN can turn an insulating oxide or halide with moments into a metal.", "r²SCAN can give a metal moments that are too large, or that the real one lacks, and can choose the wrong order."], "caution": "The crystal's structure or ground state is in some doubt; see the notes after the results.", "structure": {"cell": {"a": 5.37, "b": 11.273, "c": 2.966}, "sites": [["Mg", "4e", 0.25, 0.25, 0], ["Pt", "2c", 0.5, 0, 0.5], ["Pt", "2d", 0, 0, 0.5], ["O", "4i", 0, 0.1176, 0], ["O", "4j", 0, 0.3186, 0.5]], "relaxed_in": "r²SCAN", "starting_structure": "a calculated one from the Alexandria database"}, "values": {"plasma_frequency_eV": 4.83, "rms_fermi_velocity_1e5_m_per_s": 5.05, "resistivity_times_mean_free_path_1e-16_ohm_m2": 16.1, "lowest_plasma_frequency_eV": 0.53, "highest_plasma_frequency_eV": 6.78, "resistivity_times_mean_free_path_along_best_axis_1e-16_ohm_m2": 9.63, "resistivity_times_mean_free_path_along_worst_axis_1e-16_ohm_m2": 346, "spin_polarisation_of_current_percent": 2}, "ground_state": {"method": "r²SCAN", "program": "dft", "energy_above_hull_meV_per_atom": 89, "magnetic_order": "ferromagnetic", "kind_of_order_is_decided_in_this_method": false}, "notes_on_the_results": {"notes": ["The plasma frequency is 6.78 eV along a, 4.87 along c and 0.53 along b, with a root mean square of 4.83.", "The resistivity times λ is 9.63 × 10⁻¹⁶ Ω m² along a, 12.6 along c and 346 along b, with a harmonic mean of 16.1.", "The mean plasma frequency is 3.44 eV for the majority spin and 3.38 eV for the minority spin, which add in squares. In these sums the two spins have 0.12 and 0.27 states per eV and atom, with root-mean-square velocities of 6.49 and 4.25 × 10⁵ m/s. With one relaxation time, the current's spin polarisation is 2%, in favour of the majority spin.", "The remaining notes are on the crystal's structure and ground state.", "The moments vanish in a run with spin–orbit coupling, so the magnetic order that is given may exist only without it."]}, "run_times": {"this_property": ["r²SCAN single point with band energies, 17 runs (8 atoms, 1,120 k-points, spin-polarised): from 14 s (bands at 138 k-points) to 28 s (bands at 988 k-points) on 16 vCPUs, summing to 5.9 min.", "BoltzTraP2, band interpolation and Boltzmann transport, 4 runs (8 atoms, 8 bands): from 16 s (138 irreducible k-points) to 69 s (2,450 irreducible k-points) on 4 vCPUs (AMD EPYC), summing to 2.1 min.", "BoltzTraP2, band interpolation and Boltzmann transport (8 atoms, 8 bands, 6,917 irreducible k-points): 2.5 min on 32 vCPUs (AMD EPYC).", "Together these used 3.0 vCPU-hours."]}}